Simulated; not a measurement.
{"formula": "Li2AgSn2", "space_group": "I4_1/amd", "property": "electric field gradients and quadrupole couplings", "method": {"name": "r²SCAN", "program": "dft", "known_error": "In our tests on 74 crystals, 83 quadrupole couplings of various elements lay typically 10% from the measured ones, and within 25% four times in five, though small ones can be far off."}, "notes": ["The gradients are for atoms at rest. Vzz is the tensor's principal value of largest size. A coupling is the size of eQVzz/h, for the isotope's tabulated quadrupole moment Q (Stone, IAEA, INDC(NDS)-0833, 2021).", "Spin–orbit coupling is left out, which can move the gradients at and beside Sn. In our tests it moved some heavy elements' by next to nothing, and Bi's in Bi₂Se₃ by over half."], "caution": "Some of these results are doubtful; see the notes after them.", "structure": {"origin_choice": 2, "cell": {"a": 4.57, "c": 20.14}, "sites": [["Li", "8e", 0, 0.25, 0.0502], ["Ag", "4a", 0, 0.75, 0.125], ["Sn", "8e", 0, 0.25, 0.2035]], "relaxed_in": "r²SCAN", "starting_structure": "a calculated one from the Materials Project"}, "values": {"sites": {"Li": {"Vzz_1e21_V_per_m2": 0.03}, "Ag": {"Vzz_1e21_V_per_m2": -1.25, "asymmetry": 0.0}, "Sn": {"Vzz_1e21_V_per_m2": 8.66, "asymmetry": 0.65}}}, "ground_state": {"method": "r²SCAN", "program": "dft", "energy_above_hull_meV_per_atom": 0, "magnetic_order": "none"}, "notes_on_the_results": {"notes": ["At Ag and Sn, a coarser mesh of k-points may change the gradient by up to a quarter, or by 0.04 × 10²¹ V/m² where it is small.", "At Li the asymmetry comes out as 0.82, with Vzz at right angles to c, and 7Li's coupling and highest NQR line as 0.033 and 0.018 MHz. Only Vzz is given as a value, and it shows only that the gradient is near zero, since in a metal so small a one may be mostly the k-mesh's noise.", "Where the asymmetry is near 1, Vzz's sign and axis say little."]}, "run_times": {"this_property": ["r²SCAN single point with electric field gradients, 2 runs (10 atoms): 9 s (1,125 k-points) and 13 s (1,944 k-points) on 16 vCPUs (AMD EPYC)."]}}